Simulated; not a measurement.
{"formula": "Rb2NaAl6F21", "space_group": "C2", "property": "doping limits", "method": {"name": "r²SCAN supercells of the charged native defects, at one k-point, corrected for their size, and set against HSE06's band edges", "program": "VASP 6.6.1, with our DFT code for the band edges and the permittivity, and pydefect 0.10.1 for the correction", "known_error": "Where two crystals' limits differed by 0.75 eV or more, the one with the lower value had reached the higher measured carrier density in 26 of 26 p-type pairs, mostly against three oxides, and 36 of 47 n-type ones, and in wide gaps the limits can be too hopeful by 0.7 eV or more."}, "notes": ["A limit is the Fermi level at which the first of these native defects costs nothing, and says nothing of whether a dopant dissolves or is shallow. The growth may be as rich in F as the element is at 0 K, and isn't limited by the hot gas.", "The remaining notes are on the crystal's structure and ground state.", "The gap of a halide in r²SCAN is typically 25 to 35% too narrow, by our tests."], "caution": "Some of these results are doubtful; see the notes after them.", "structure": {"cell": {"a": 12.044, "b": 6.976, "c": 10.148, "beta": 113.19}, "sites": [["Rb", "4c", 0.1369, 0, 0.9066], ["Na", "2a", 0, 0.4787, 0], ["Al", "4c", 0.0635, 0.4653, 0.6909], ["Al", "4c", 0.1867, 0.7162, 0.3069], ["Al", "4c", 0.1867, 0.2156, 0.3099], ["F", "2b", 0, 0.5127, 0.5], ["F", "4c", 0.0347, 0.6492, 0.2863], ["F", "4c", 0.0525, 0.2841, 0.3395], ["F", "4c", 0.1076, 0.224, 0.1252], ["F", "4c", 0.1231, 0.4226, 0.8757], ["F", "4c", 0.1454, 0.9649, 0.3118], ["F", "4c", 0.1401, 0.7172, 0.12], ["F", "4c", 0.1603, 0.2835, 0.6642], ["F", "4c", 0.1754, 0.6498, 0.7119], ["F", "4c", 0.2305, 0.7047, 0.4989], ["F", "4c", 0.2308, 0.4658, 0.3133]], "relaxed_in": "r²SCAN", "starting_structure": "a calculated one from the Open Quantum Materials Database"}, "values": {"host_band_gap_eV": 9.56, "p_type_limit_above_valence_band_eV": 1.57, "n_type_limit_below_conduction_band_eV": null, "growth_for_these_limits": "the best for each doping", "are_only_lower_bounds": true}, "ground_state": {"method": "r²SCAN", "program": "our DFT code", "energy_above_hull_meV_per_atom": 1, "magnetic_order": "none"}, "notes_on_the_results": {"notes": ["By its imaginary polar vibration the perfect crystal would distort at 0 K, and these numbers are for the undistorted form.", "The limits are from vacancies of Rb, Na, Al and F; interstitial Rb, Na, Al and F; the antisites F on Rb, F on Na, F on Al, Rb on F, Na on F, Al on F, Al on Rb, Al on Na and Na on Al. Of the sites of F, only three were calculated. Net charges are in brackets, with any spin. With its electrons paired, each is taken at its usual charges, or, if it has none, at growing charges of both signs, up to one that is too great for it, and beyond 4 only as far as its ions' full charges lead. Unpaired electrons are tried where one of those states has a level for them. A listed state needn't be the defect's stable one anywhere in the gap, and at a high charge may include carriers that the host traps beside it. The supercell has 90 atoms, and its images lie 10.1 Å apart. There, at one mean-value k-point, away from Γ, VASP relaxed 149 defect structures with PBEsol, and then, with r²SCAN, each defect's best at each charge that it held. A relaxation stops, often at its first step in the second functional, once it is predicted to gain under 4 meV more in the first or 8 meV in the second, and that gain is counted. One that runs out of steps may have up to 50 meV left. The size correction (after Kumagai and Oba) uses a static permittivity taken as 4.8 to 11.7 by axis. In our DFT code's perturbation theory with r²SCAN a polar vibration is imaginary, at 25i cm⁻¹, so the crystal has no static permittivity of its own, and that vibration is taken as real and very soft.", "Aligned by the mean electrostatic potential, HSE06's valence-band top lies 1.14 eV below r²SCAN's, and its conduction-band bottom 0.19 eV above r²SCAN's, whose gap is 8.24 eV with the supercell's settings. The chemical potentials are bounded by the crystal's competing phases, calculated in our DFT code with r²SCAN at 0 K. Any lower form of its own formula is ignored. These energies put the crystal 1 meV per atom above its competing phases of other formulas, which is within the functional's error, so it is taken as level with them, which narrows the chemical potentials' range or fixes them.", "p-type limit: 1.57 eV, counted from the valence-band top into the gap. With the Fermi level there, interstitial Rb (+) costs nothing. This is with chemical potentials, counted from the elements at 0 K, of −6.57 eV for Rb, −6.20 eV for Na, −15.48 eV for Al and 0.00 eV for F, in equilibrium with F₂, solid AlF₃ from the Materials Project, solid Rb₂NaAl₃F₁₂ from the Materials Project and solid Na₅Al₃F₁₄ from the Materials Project.", "In that growth, with the Fermi level at the valence-band top, the formation energies, in the order in which the donors would pin it, are −1.57 eV for interstitial Rb (+), −0.99 eV for interstitial Na (+), −1.56 eV for Al on Na (2+), −0.66 eV for interstitial F (+), −1.05 eV for Rb on F (2+), −0.61 eV for Na on F (2+), −0.29 eV for the F vacancy (+), 0.78 eV for F on Na (+, spin 1/2), 2.15 eV for Al on Rb (2+), 4.67 eV for Al on F (4+), 3.95 eV for interstitial Al (3+), 7.14 eV for Al on F (3+, spin 1/2), 8.84 eV for interstitial Al (2+, spin 1/2), 5.51 eV for Rb on F (+, spin 1/2), 6.01 eV for Na on F (+, spin 1/2), 12.23 eV for Al on F (2+), 7.27 eV for Al on Na (+, spin 1/2), 7.32 eV for Al on Rb (+, spin 1/2) and 18.76 eV for Al on F (+, spin 1/2). For a lower form of interstitial Al (3+) and a lower form of Al on F (4+) there is only a rough estimate from PBEsol, by which each would pin the Fermi level later. Interstitial Rb (+) has 16 F at 3.01 to 3.68 Å.", "n-type limit: not settled, since a calculation gave no energy for the F vacancy (−), which might pin first. The structures that did settle put it at 1.41 eV or more, counted from the conduction-band bottom into the gap. With the Fermi level at that value, the Rb vacancy (−) costs nothing. This is with chemical potentials, counted from the elements at 0 K, of −1.28 eV for Rb, −1.30 eV for Na, 0.00 eV for Al and −5.16 eV for F, in equilibrium with elemental Al, solid AlF₃ from the Materials Project, solid Rb₂NaAl₃F₁₂ from the Materials Project and solid RbAlF₄ from the Materials Project.", "In that growth, with the Fermi level at the conduction-band bottom, the formation energies, in the order in which the acceptors would pin it, are −1.41 eV for the Rb vacancy (−), −1.27 eV for the Na vacancy (−), −1.23 eV for Na on Al (2−), −0.88 eV for F on Rb (2−), −0.53 eV for the Al vacancy (3−), 0.23 eV for F on Na (2−), 1.33 eV for F on Al (4−), 0.77 eV for interstitial F (−), 2.47 eV for Na on F (2−), 2.97 eV for Al on F (2−), 4.75 eV for F on Al (3−, spin 1/2), 3.29 eV for Na on F (−, spin 1/2), 3.61 eV for Al on F (−, spin 1/2), 4.55 eV for F on Na (−, spin 1/2), 4.72 eV for F on Rb (−, spin 1/2), 9.54 eV for F on Al (2−), 5.42 eV for Na on Al (−, spin 1/2) and 16.01 eV for F on Al (−, spin 1/2). For the Al vacancy (2−), a lower form of F on Na (2−), a lower form of F on Al (4−), Al on F (4−) and Al on F (3−) there is only a rough estimate from PBEsol, by which each would pin the Fermi level later. Around the Rb vacancy (−), its 12 nearest F (at first 2.85 to 3.30 Å away) move about 0.05 Å outwards.", "HSE06 often falls short in a gap this wide. DD-RSH-CAM, a hybrid whose exact exchange follows the crystal's screening in r²SCAN, puts the band edges 14.6 eV apart, by our DFT code and without spin–orbit coupling. With its edges in place of HSE06's, the same defects would give a p-type limit of 5.29 eV. That can't be trusted across so large a difference, but the limits from HSE06 are probably too hopeful.", "F on Rb (2+), F on Rb (+), F on Na (2+), F on Al (2+), Rb on F (4+), Rb on F (3+), Na on F (4+), Na on F (3+) and Al on Rb (3+) are left out, since each doesn't hold that charge here, and takes electrons from the valence band or from distant atoms. F on Rb (4−), F on Rb (3−), F on Na (4−), F on Na (3−), Rb on F (2−), Rb on F (−), Na on F (4−) and Na on F (3−) are left out, since each doesn't hold that charge here, and gives electrons to the conduction band or to distant atoms. F on Al (+) is left out, since it gave no energy, so a limit may in truth lie deeper in the gap. Whether a defect holds a charge was tested only in PBEsol or r²SCAN, so a state that is left out might be held with the Fermi level between r²SCAN's band edge and HSE06's. One of the runs for each of F on Al (2+), F on Al (2−) and F on Al (4−) gave no usable energy, so a cheaper form may have been missed. A hole or an electron in a wide orbital that is made of a band's own states is taken to move with that band's edge from r²SCAN to HSE06. The formation energies above include that change, which is 0.19 eV for Al on Na (+, spin 1/2).", "A self-trapped hole in the perfect crystal, which isn't counted here, costs nothing with the Fermi level 1.97 eV above the valence-band top, so by this method it pins the Fermi level there first."]}, "run_times": {"this_property": ["Our DFT code, r²SCAN single point (30 atoms, 24 k-points): 16 s on 4 vCPUs (Intel Xeon).", "Our DFT code, HSE06 single point with band energies (30 atoms, 15 k-points, bands at 1 k-point): 95 s on 16 vCPUs (Intel Xeon).", "Our DFT code, r²SCAN single point with band energies (30 atoms, 63 k-points, bands at 4 k-points): 8 s on 16 vCPUs (AMD EPYC).", "Our DFT code, r²SCAN DFPT Γ-point phonons, permittivity and Born charges with their ground state (30 atoms, 24 k-points, further k-points of its own for the field's response): 1.7 min on 16 vCPUs (Intel Xeon).", "pydefect, finite-size charge corrections, 178 runs: 2 to 4 s each on 4 vCPUs, summing to 6.5 min.", "Our DFT code, r²SCAN DFPT permittivity and Born charges with their ground state (30 atoms, 24 k-points, further k-points of its own for the field's response): 18 s on 16 vCPUs (Intel Xeon).", "Our DFT code, RPA@r²SCAN dielectric matrix at one q-point with its ground state (30 atoms, 3 k-points, 1,635 empty bands, 150 eV screening cutoff): 2.2 min on 16 vCPUs (Intel Xeon).", "Our DFT code, DD-RSH-CAM single point (30 atoms, 15 k-points): 2.0 min on 16 vCPUs (Intel Xeon).", "Our DFT code, DD-RSH-CAM's screened stand-in single point with band energies (30 atoms, 15 k-points, bands at 1 k-point): 1.9 min on 16 vCPUs (Intel Xeon).", "Its runs, timed or not, include those on the perfect crystal, and any on an element, but not those behind its hull of competing phases."]}}